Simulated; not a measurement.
{"formula": "CuIn2AsTe2", "space_group": "I-4m2", "property": "band gap", "method": {"name": "HSE06, without phonons or spin–orbit coupling, but for the values that name the coupling", "program": "dft", "known_error": "In our tests on 80 compounds of Cu or Ag, HSE06 missed the measured gap by 0.35 eV on average, and was usually too narrow."}, "notes": ["The change that spin–orbit coupling makes to the gap is from HSE06 made self-consistent with it."], "values": {"band_gap_eV": 0.63, "gap_type": "direct", "valence_top_at": "Γ", "conduction_bottom_at": "Γ", "least_direct_gap_eV": 0.63, "band_gap_with_spin_orbit_eV": 0.42, "least_direct_gap_with_spin_orbit_eV": 0.42}, "structure": {"cell": {"a": 4.356, "c": 18.505}, "sites": [["Cu", "2a", 0, 0, 0], ["In", "4e", 0, 0, 0.3309], ["As", "2c", 0, 0.5, 0.25], ["Te", "4f", 0, 0.5, 0.5735]], "relaxed_in": "r²SCAN+rVV10", "starting_structure": "a calculated one, made by putting other elements into a structure from the Materials Project or the Crystallography Open Database and relaxing it with the learned potential PET-OMat"}, "ground_state": {"method": "r²SCAN+rVV10", "program": "dft", "energy_above_hull_meV_per_atom": 2, "band_gap_eV": 0.13, "band_gap_with_spin_orbit_eV": 0.0, "magnetic_order": "none"}, "run_times": {"this_property": ["HSE06 single point with band energies, 2 runs (6 atoms, 72 k-points): 40 s (bands at 3 k-points) and 56 s (bands at 1 k-point) on 16 vCPUs (AMD EPYC).", "HSE06 single point (6 atoms, 72 k-points): 18 s on 16 vCPUs (AMD EPYC).", "HSE06+SOC single point (6 atoms, 72 k-points): 2.3 min on 16 vCPUs (AMD EPYC).", "HSE06+SOC single point with band energies (6 atoms, 72 k-points, bands at 3 k-points): 3.6 min on 16 vCPUs (AMD EPYC).", "Together these used 2.1 vCPU-hours."]}}